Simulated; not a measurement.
{"case": "H as an interstitial at the interface of Ge on Si(111)", "method": "The results below are calculated by density functional theory, and not measured. Each follows the name of its functional. The learned potential PET-MAD relaxed 149 starting structures. From its lowest, the roomiest holes and displacements of the best, r²SCAN in our DFT code (PAW, 500 eV, Gaussian smearing of 0.1 eV) relaxed 36 to 0.02 eV/Å on a shifted 3×3 k-mesh, and gave the listed sites' values on 9×9. The cell keeps the clean superlattice's size. HSE06, also in our DFT code, ran on the whole cell at r²SCAN's structures. Its value is its difference from r²SCAN on 3×3, added to r²SCAN's. Taking that on 2×2 instead moves the energies and shifts that are given by up to 0.02 eV. Band edges are the bulk crystal's in the same functional, placed in the cell by the potential at its atoms. A site has spin only where a moment is given. Nothing has spin–orbit coupling.", "check_against_measurements": "Eight partition energies, of B, P and As between Si or Ge and SiGe and of Be and Zn at junctions on GaAs and InP, were compared with values worked out from measured concentrations, after scaling to the measured alloy where that differed. r²SCAN had the preferred side right in all eight and missed them by 0.05 eV (root mean square), and HSE06 by 0.07 eV, against 0.12 eV for guessing no preference. Arsenic was tested only against Ge, and the values on Si are means over two ordered alloys, of which that with 25% Ge gave P no preference. No measurement tested the segregation energies to the interface itself, the shifts, the offsets, any interstitial, any other dopant or host, or any other sort of junction.", "numerical_checks": "In 13 cases at such junctions, r²SCAN single points in VASP came within 0.02 eV of our DFT code's for one segregation energy each and any shift, and a finer k-mesh moved those by up to 0.02 eV. A longer search found no lower site for that energy. In eight more, with Li, Na, Cu, Br, Tl, Pb, Sc and Cd, r²SCAN in VASP came within 0.03 eV.", "limits": "This is one ordered interface at 0 K, with one dopant atom in each cell. It has no steps, dislocations, vacancies, clusters or second phases, which can dominate a real sample, and nothing tests whether so much of the dopant would dissolve.", "interface": "Calculated figures here are r²SCAN's, unless another method is named. The cell is a coherent (111) superlattice of 28 Å of Si and 30 Å of Ge, in the diamond structure, at r²SCAN's lattice constant of Si (a = 5.444 Å). The Ge is compressed by 4.1% in the plane. The interfaces lie between bilayers. In r²SCAN the clean cell has a gap of only 0.11 eV on a k-mesh through Γ, so a small shift of the bands can move charge between the layers. The atoms and the period were relaxed in r²SCAN from the ideal lattice's sites. No intermixed or stepped interface was tried, and there are no dislocations.", "definitions": "The segregation energy is that of the cell with H on the lowest site found at the interface, less that with it on the lowest found in one side's interior, both as an interstitial. It is negative where the dopant prefers the interface, which reaches from about 3.2 Å under the boundary to 3.3 Å over it. The boundary is the height at which Si, below, meets Ge. The energies in sites count from that lowest site at the interface. Every cell is neutral and has one dopant, so in an interior too the dopants form a sheet. Its carriers can pass to the other side, 1 to 2 nm away, so that reference isn't a bulk crystal's at a set Fermi level. The shift is the rise that the dopant gives to the bands of Ge against those of Si, from the electrostatic potential at each side's deep atoms, followed along its slope to the boundary. Only one of the cell's two interfaces is doped. An offset is the edge of Ge less that of Si. H was also tried in place of Ge or Si, with DFT only where the potential put that near the lowest. Sites that replace different atoms are compared at the chemical potentials that the crystals Si and Ge set.", "warnings": ["There is no value at a lower density, so how far the results are from a lone dopant's is untested."], "dopant_density_in_1e14_per_cm2": 1.95, "segregation_energy_eV": {"from the interior of Si": {"r2SCAN": -0.05, "HSE06": -0.04}, "from the interior of Ge": {"r2SCAN": -0.06, "HSE06": -0.04}}, "band_offset_shift_eV": {"r2SCAN": null, "HSE06": null}, "lowest_site_at_the_interface": {"relaxed_in": "r2SCAN", "place": "the interface", "sort": "as an interstitial", "height_over_the_boundary_A": -3.2, "neighbours": "2 Si at 1.62 to 1.63 Å"}, "partition_energy_eV": {"inside Ge less inside Si": {"r2SCAN": 0.01, "HSE06": 0.0}}, "band_offsets_eV": {"r2SCAN": {"clean": {"valence": 0.84, "conduction": 0.27}}, "HSE06": {"clean": {"valence": 0.95, "conduction": 0.35}}}, "sites": [{"relaxed_in": "r2SCAN", "place": "the interior of Si", "sort": "as an interstitial", "height_over_the_boundary_A": -14.2, "neighbours": "2 Si at 1.59 Å", "counts_as_the_interface": false, "energy_eV": {"r2SCAN": 0.05, "HSE06": 0.04}}, {"relaxed_in": "r2SCAN", "place": "the interior of Si", "sort": "as an interstitial", "height_over_the_boundary_A": -13.6, "neighbours": "3 Si at 1.71 to 1.97 Å", "counts_as_the_interface": false, "energy_eV": {"r2SCAN": 0.16}}, {"relaxed_in": "r2SCAN", "place": "the interface", "sort": "as an interstitial", "height_over_the_boundary_A": -3.2, "neighbours": "2 Si at 1.62 to 1.63 Å", "counts_as_the_interface": true, "energy_eV": {"r2SCAN": 0.0, "HSE06": 0.0}, "band_offset_shift_eV": {"r2SCAN": null, "HSE06": null}}, {"relaxed_in": "r2SCAN", "place": "the interface", "sort": "as an interstitial", "height_over_the_boundary_A": -0.5, "neighbours": "1 Si at 1.62 Å", "moment_muB": {"r2SCAN": 0.6}, "counts_as_the_interface": true, "energy_eV": {"r2SCAN": 0.09}, "band_offset_shift_eV": {"r2SCAN": null}}, {"relaxed_in": "r2SCAN", "place": "the interface", "sort": "as an interstitial", "height_over_the_boundary_A": 0.0, "neighbours": "1 Si at 1.61 Å and 1 Ge at 1.71 Å", "counts_as_the_interface": true, "energy_eV": {"r2SCAN": 0.0, "HSE06": -0.01}, "band_offset_shift_eV": {"r2SCAN": null, "HSE06": null}}, {"relaxed_in": "r2SCAN", "place": "the interface", "sort": "as an interstitial", "height_over_the_boundary_A": 3.3, "neighbours": "2 Ge at 1.68 to 1.69 Å", "counts_as_the_interface": true, "energy_eV": {"r2SCAN": 0.04}, "band_offset_shift_eV": {"r2SCAN": null}}, {"relaxed_in": "r2SCAN", "place": "the interior of Ge", "sort": "as an interstitial", "height_over_the_boundary_A": 12.9, "neighbours": "1 Ge at 1.63 Å", "counts_as_the_interface": false, "energy_eV": {"r2SCAN": 0.16}}, {"relaxed_in": "r2SCAN", "place": "the interior of Ge", "sort": "as an interstitial", "height_over_the_boundary_A": 13.3, "neighbours": "2 Ge at 1.69 Å", "counts_as_the_interface": false, "energy_eV": {"r2SCAN": 0.06, "HSE06": 0.04}}, {"relaxed_in": "r2SCAN", "place": "the interior of Ge", "sort": "in place of Ge", "height_over_the_boundary_A": 13.4, "neighbours": "1 Ge at 1.53 Å", "replaces_atom": 105, "moved_off_that_site_A": 1.1, "counts_as_the_interface": false, "energy_eV": {"r2SCAN": 0.12}}], "change_in_an_electrons_potential_energy": {"about": "In r²SCAN, with the dopant on that lowest site: the median over the other atoms in slices of 4 Å, against the deep atoms of Si.", "height_over_the_boundary_A": [-27, -22, -17, -14, -10, -6, -2, 2, 6, 10, 14, 18, 22, 26, 29], "eV": [-0.01, 0.01, 0.01, 0.02, -0.01, -0.18, -0.24, -0.16, -0.11, -0.08, -0.06, -0.04, -0.04, -0.03, -0.02]}, "why_null": ["For r²SCAN's shift, HSE06's shift and a shift in sites: the doped cell has a partly filled band or bent bands, so that the shift depends on where it's read."], "structures": {"about": "Cartesian positions in Å, both relaxed in r²SCAN. The doped one has the lowest site at the interface, and began from PET-MAD's relaxed structure. Atoms count from 1.", "cell": [[7.6995, 0.0, 0.0], [-3.8497, 6.668, 0.0], [0.0, 0.0, 58.1917]], "boundary_z": 27.82, "clean": ["Si 0.001 -0.001 0.702", "Si -1.924 3.333 0.703", "Si 3.851 0.000 0.702", "Si 1.926 3.333 0.702", "Si 0.001 2.222 1.483", "Si -1.924 5.556 1.483", "Si 3.851 2.222 1.483", "Si 1.926 5.556 1.483", "Si 0.001 2.222 3.841", "Si -1.924 5.556 3.841", "Si 3.850 2.222 3.841", "Si 1.925 5.556 3.841", "Si 1.926 1.111 4.627", "Si 0.001 4.445 4.627", "Si 5.775 1.111 4.627", "Si 3.850 4.445 4.627", "Si 1.925 1.111 6.984", "Si 0.000 4.445 6.984", "Si 5.774 1.111 6.983", "Si 3.850 4.445 6.983", "Si 0.000 0.000 7.769", "Si -1.925 3.334 7.769", "Si 3.850 0.000 7.769", "Si 1.925 3.334 7.769", "Si -0.001 0.000 10.125", "Si -1.926 3.334 10.125", "Si 3.849 0.000 10.125", "Si 1.924 3.334 10.125", "Si 0.000 2.223 10.910", "Si -1.925 5.557 10.911", "Si 3.849 2.223 10.911", "Si 1.924 5.557 10.911", "Si -0.001 2.223 13.267", "Si -1.926 5.557 13.267", "Si 3.848 2.223 13.267", "Si 1.924 5.557 13.267", "Si 1.924 1.112 14.052", "Si -0.001 4.446 14.052", "Si 5.774 1.112 14.052", "Si 3.849 4.446 14.052", "Si 1.923 1.112 16.409", "Si -0.002 4.446 16.409", "Si 5.773 1.112 16.409", "Si 3.848 4.446 16.409", "Si -0.001 0.001 17.194", "Si -1.926 3.335 17.194", "Si 3.848 0.001 17.194", "Si 1.923 3.335 17.194", "Si -0.002 0.001 19.551", "Si -1.927 3.335 19.551", "Si 3.848 0.001 19.551", "Si 1.923 3.335 19.551", "Si -0.002 2.224 20.336", "Si -1.927 5.558 20.336", "Si 3.848 2.224 20.336", "Si 1.923 5.558 20.336", "Si -0.003 2.224 22.693", "Si -1.928 5.558 22.693", "Si 3.847 2.224 22.693", "Si 1.922 5.558 22.693", "Si 1.922 1.113 23.478", "Si -0.002 4.447 23.478", "Si 5.772 1.113 23.478", "Si 3.847 4.447 23.478", "Si 1.922 1.113 25.837", "Si -0.003 4.447 25.837", "Si 5.772 1.113 25.837", "Si 3.847 4.447 25.837", "Si -0.003 0.001 26.617", "Si -1.927 3.335 26.617", "Si 3.847 0.002 26.617", "Si 1.922 3.335 26.617", "Ge -0.003 0.001 29.015", "Ge -1.927 3.336 29.015", "Ge 3.847 0.002 29.015", "Ge 1.922 3.335 29.015", "Ge -0.002 2.224 29.899", "Ge -1.927 5.558 29.899", "Ge 3.847 2.224 29.899", "Ge 1.922 5.558 29.899", "Ge -0.003 2.223 32.340", "Ge -1.928 5.557 32.340", "Ge 3.847 2.224 32.340", "Ge 1.922 5.558 32.340", "Ge 1.923 1.112 33.221", "Ge -0.002 4.446 33.221", "Ge 5.772 1.112 33.221", "Ge 3.847 4.446 33.221", "Ge 1.923 1.112 35.664", "Ge -0.002 4.446 35.665", "Ge 5.772 1.112 35.664", "Ge 3.847 4.446 35.664", "Ge -0.002 0.001 36.546", "Ge -1.927 3.335 36.546", "Ge 3.848 0.001 36.546", "Ge 1.923 3.334 36.546", "Ge -0.002 0.001 38.989", "Ge -1.926 3.334 38.990", "Ge 3.848 0.000 38.990", "Ge 1.924 3.334 38.990", "Ge -0.001 2.223 39.871", "Ge -1.926 5.557 39.871", "Ge 3.849 2.223 39.871", "Ge 1.924 5.557 39.871", "Ge -0.001 2.222 42.315", "Ge -1.926 5.557 42.315", "Ge 3.849 2.223 42.315", "Ge 1.924 5.556 42.315", "Ge 1.925 1.111 43.196", "Ge -0.001 4.445 43.196", "Ge 5.774 1.111 43.196", "Ge 3.849 4.445 43.196", "Ge 1.925 1.111 45.640", "Ge 0.000 4.445 45.640", "Ge 5.775 1.111 45.640", "Ge 3.850 4.445 45.640", "Ge 0.000 -0.001 46.521", "Ge -1.925 3.333 46.522", "Ge 3.850 -0.001 46.521", "Ge 1.925 3.334 46.522", "Ge 0.001 -0.001 48.965", "Ge -1.924 3.333 48.965", "Ge 3.850 -0.001 48.965", "Ge 1.925 3.333 48.965", "Ge 0.001 2.222 49.847", "Ge -1.924 5.556 49.847", "Ge 3.851 2.221 49.847", "Ge 1.926 5.556 49.847", "Ge 0.001 2.222 52.290", "Ge -1.924 5.556 52.290", "Ge 3.850 2.222 52.290", "Ge 1.926 5.556 52.290", "Ge 1.926 1.110 53.171", "Ge 0.001 4.444 53.171", "Ge 5.776 1.111 53.171", "Ge 3.851 4.444 53.171", "Ge 1.926 1.111 55.612", "Ge 0.001 4.445 55.612", "Ge 5.775 1.111 55.612", "Ge 3.851 4.445 55.612", "Ge 0.001 -0.001 56.497", "Ge -1.924 3.333 56.497", "Ge 3.851 -0.001 56.497", "Ge 1.926 3.333 56.497"], "doped": ["Si 0.011 -0.007 0.685", "Si -1.914 3.327 0.685", "Si 3.861 -0.007 0.685", "Si 1.936 3.327 0.685", "Si 0.011 2.216 1.461", "Si -1.914 5.549 1.461", "Si 3.861 2.216 1.461", "Si 1.936 5.549 1.462", "Si 0.010 2.216 3.816", "Si -1.915 5.550 3.816", "Si 3.860 2.216 3.815", "Si 1.935 5.550 3.817", "Si 1.935 1.105 4.595", "Si 0.010 4.439 4.598", "Si 5.785 1.105 4.598", "Si 3.860 4.439 4.597", "Si 1.934 1.106 6.947", "Si 0.008 4.439 6.951", "Si 5.783 1.106 6.951", "Si 3.859 4.439 6.951", "Si 0.010 -0.005 7.729", "Si -1.916 3.328 7.734", "Si 3.858 -0.005 7.730", "Si 1.934 3.327 7.730", "Si 0.010 -0.004 10.082", "Si -1.917 3.329 10.088", "Si 3.856 -0.004 10.082", "Si 1.933 3.327 10.082", "Si 0.009 2.217 10.867", "Si -1.916 5.552 10.867", "Si 3.857 2.217 10.868", "Si 1.933 5.551 10.855", "Si 0.008 2.217 13.221", "Si -1.918 5.553 13.222", "Si 3.856 2.217 13.222", "Si 1.932 5.552 13.204", "Si 1.932 1.106 14.009", "Si 0.012 4.443 13.993", "Si 5.782 1.101 13.994", "Si 3.852 4.443 13.994", "Si 1.931 1.106 16.365", "Si 0.014 4.444 16.345", "Si 5.782 1.099 16.345", "Si 3.850 4.444 16.345", "Si 0.005 -0.007 17.144", "Si -1.918 3.329 17.087", "Si 3.860 -0.007 17.144", "Si 1.932 3.332 17.144", "Si 0.005 -0.007 19.503", "Si -1.916 3.329 19.425", "Si 3.861 -0.007 19.502", "Si 1.933 3.331 19.503", "Si -0.010 2.227 20.253", "Si -1.915 5.529 20.251", "Si 3.878 2.227 20.251", "Si 1.934 5.550 20.292", "Si -0.048 2.249 22.603", "Si -1.918 5.486 22.601", "Si 3.912 2.249 22.600", "Si 1.933 5.551 22.657", "Si 1.933 1.104 23.022", "Si 0.017 4.443 23.468", "Si 5.784 1.095 23.468", "Si 3.849 4.444 23.467", "Si 1.936 1.103 26.276", "Si 0.003 4.433 25.836", "Si 5.785 1.113 25.836", "Si 3.867 4.433 25.836", "Si -0.043 -0.040 26.702", "Si -1.915 3.326 26.640", "Si 3.917 -0.040 26.700", "Si 1.936 3.388 26.702", "Ge -0.014 -0.020 29.093", "Ge -1.917 3.327 29.044", "Ge 3.881 -0.021 29.092", "Ge 1.932 3.352 29.094", "Ge 0.004 2.217 29.941", "Ge -1.916 5.545 29.940", "Ge 3.862 2.217 29.940", "Ge 1.934 5.549 30.032", "Ge 0.007 2.214 32.383", "Ge -1.915 5.545 32.383", "Ge 3.862 2.216 32.383", "Ge 1.935 5.547 32.452", "Ge 1.935 1.102 33.256", "Ge 0.000 4.430 33.282", "Ge 5.784 1.113 33.283", "Ge 3.870 4.430 33.283", "Ge 1.934 1.102 35.699", "Ge 0.003 4.432 35.719", "Ge 5.784 1.109 35.719", "Ge 3.866 4.432 35.719", "Ge 0.011 -0.009 36.584", "Ge -1.915 3.324 36.610", "Ge 3.857 -0.009 36.584", "Ge 1.935 3.322 36.584", "Ge 0.011 -0.008 39.025", "Ge -1.916 3.325 39.043", "Ge 3.858 -0.009 39.024", "Ge 1.934 3.323 39.024", "Ge 0.013 2.212 39.907", "Ge -1.915 5.550 39.907", "Ge 3.857 2.211 39.907", "Ge 1.935 5.547 39.899", "Ge 0.012 2.213 42.346", "Ge -1.915 5.549 42.346", "Ge 3.858 2.212 42.345", "Ge 1.935 5.547 42.339", "Ge 1.936 1.102 43.225", "Ge 0.012 4.436 43.219", "Ge 5.786 1.101 43.219", "Ge 3.860 4.436 43.219", "Ge 1.936 1.102 45.663", "Ge 0.011 4.436 45.658", "Ge 5.786 1.102 45.658", "Ge 3.860 4.436 45.658", "Ge 0.011 -0.010 46.536", "Ge -1.913 3.325 46.534", "Ge 3.862 -0.010 46.536", "Ge 1.937 3.325 46.536", "Ge 0.011 -0.009 48.975", "Ge -1.913 3.325 48.974", "Ge 3.862 -0.009 48.975", "Ge 1.937 3.325 48.975", "Ge 0.012 2.213 49.851", "Ge -1.913 5.547 49.851", "Ge 3.862 2.213 49.851", "Ge 1.937 5.547 49.853", "Ge 0.012 2.214 52.290", "Ge -1.913 5.548 52.290", "Ge 3.862 2.214 52.290", "Ge 1.937 5.548 52.291", "Ge 1.937 1.102 53.166", "Ge 0.012 4.436 53.167", "Ge 5.787 1.103 53.167", "Ge 3.862 4.436 53.167", "Ge 1.936 1.103 55.603", "Ge 0.012 4.437 55.603", "Ge 5.786 1.103 55.603", "Ge 3.861 4.437 55.603", "Ge 0.012 -0.008 56.484", "Ge -1.913 3.326 56.483", "Ge 3.862 -0.008 56.484", "Ge 1.937 3.326 56.484", "H 1.936 1.103 24.653"]}, "run_times": ["r²SCAN relaxation in our DFT code, 38 runs (144 to 145 atoms): 101 to 1,401 s each on 16 vCPUs (AMD EPYC, Intel Xeon).", "search of the dopant's sites with the learned potential PET-MAD (144 atoms): 381 s on 16 vCPUs (Intel Xeon).", "r²SCAN single point in our DFT code, 18 runs (2 to 145 atoms): 6 to 282 s each on 16 vCPUs (AMD EPYC).", "r²SCAN single point in our DFT code, 9 runs (144 to 145 atoms): 195 to 306 s each on 32 vCPUs (AMD EPYC).", "r²SCAN single point in our DFT code (145 atoms): 642 s on 60 vCPUs (Intel Xeon).", "HSE06 single point in our DFT code (144 atoms): 297 s on 60 vCPUs (Intel Xeon).", "HSE06 single point in our DFT code, 4 runs (145 atoms): 198 to 241 s each on 32 vCPUs (AMD EPYC).", "HSE06 single point in our DFT code, 5 runs (144 to 145 atoms): 124 to 205 s each on 16 vCPUs (AMD EPYC).", "r²SCAN band edges of a bulk crystal in our DFT code, 4 runs (2 atoms): 3 to 5 s each on 16 vCPUs (AMD EPYC).", "HSE06 band edges of a bulk crystal in our DFT code, 2 runs (2 atoms): 6 to 8 s each on 16 vCPUs (AMD EPYC)."]}